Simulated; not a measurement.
{"formula": "Zr2TiPt", "space_group": "P4/mmm", "property": "magnetic moments under pressure", "method": {"name": "r²SCAN, from cells of slightly less and more volume with the shape and atoms relaxed, at 0 K", "program": "dft", "known_error": "In our tests of r²SCAN on three strongly magnetic metals, the net moment's fall with pressure was within 12% of the measured one in two of them, but three times too small in YFe₂, and in 29 crystals whose d ln m/d ln V was 1 or more, another meta-GGA found no magnetic order in half, and typically differed by a factor of two in the rest."}, "notes": ["The values leave out spin–orbit coupling.", "The remaining notes are on the crystal's structure and ground state.", "r²SCAN can give a metal moments that are too large, or that the real one lacks, and can choose the wrong order."], "values": {"log_moment_slope_with_log_volume": 1.57, "hydrostatic_bulk_modulus_GPa": 130}, "structure": {"cell": {"a": 3.411, "c": 6.657}, "sites": [["Zr", "2g", 0, 0, 0.2579], ["Ti", "1c", 0.5, 0.5, 0], ["Pt", "1d", 0.5, 0.5, 0.5]], "relaxed_in": "r²SCAN", "starting_structure": "a calculated one from the Alexandria database"}, "ground_state": {"method": "r²SCAN", "program": "dft", "energy_above_hull_meV_per_atom": 83, "magnetic_order": "antiferromagnetic"}, "notes_on_the_results": {"notes": ["With 2% less and more volume (steps of 0.02 in ln V), and the shape and atoms relaxed, in the same magnetic order, the pressure changes by +2.69 and −2.49 GPa, which is a bulk modulus of 130 GPa. Each 1% of volume changes a by 0.34% and c by 0.33%.", "The integral of the spin density's size, which is 0.54 μB per atom, changes by −3.22% when squeezed and by +3.08% when stretched, so d ln m/d ln V is 1.57."]}, "run_times": {"this_property": ["r²SCAN relaxation in a fixed cell, 5 runs (8 atoms, 576 k-points, spin-polarised): from 6 s (1 step) to 27 s (2 steps) on 16 vCPUs, summing to 81 s."]}}